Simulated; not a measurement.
{"formula": "Zr3TaRu4", "space_group": "R-3m", "property": "electric field gradients and quadrupole couplings", "method": {"name": "r²SCAN", "program": "dft", "known_error": "In our tests on 74 crystals, 83 quadrupole couplings of various elements lay typically 10% from the measured ones, and within 25% four times in five, though small ones can be far off."}, "notes": ["The gradients are for atoms at rest. Vzz is the tensor's principal value of largest size. A coupling is the size of eQVzz/h, for the isotope's tabulated quadrupole moment Q (Stone, IAEA, INDC(NDS)-0833, 2021). A site's number counts its element's sites in the structure's order.", "Spin–orbit coupling is left out, which can move the gradients at and beside Ta. In our tests it moved some heavy elements' by next to nothing, and Bi's in Bi₂Se₃ by over half."], "caution": "Some of these results are doubtful; see the notes after them.", "values": {"sites": {"Zr1": {"Vzz_1e21_V_per_m2": 0.54, "asymmetry": 0.0, "isotope": "91Zr", "quadrupole_coupling_size_MHz": 2.28, "highest_NQR_line_MHz": 0.685}, "Zr2": {"Vzz_1e21_V_per_m2": 0.1, "asymmetry": 0.0, "isotope": "91Zr", "quadrupole_coupling_size_MHz": 0.431, "highest_NQR_line_MHz": 0.129}, "Ta": {"Vzz_1e21_V_per_m2": -1.65, "asymmetry": 0.0, "isotope": "181Ta", "quadrupole_coupling_size_MHz": 127, "highest_NQR_line_MHz": 27.1}, "Ru1": {"Vzz_1e21_V_per_m2": 0.95, "asymmetry": 0.0, "Vzz_axis": "along c (towards a neighbouring Zr)", "isotope": "101Ru", "quadrupole_coupling_size_MHz": 10.5, "highest_NQR_line_MHz": 3.15}, "Ru2": {"Vzz_1e21_V_per_m2": -1.01, "asymmetry": 0.0, "Vzz_axis": "along c (along its bonds to Ta and Zr)", "isotope": "101Ru", "quadrupole_coupling_size_MHz": 11.3, "highest_NQR_line_MHz": 3.38}}}, "structure": {"cell": {"a": 4.565, "c": 22.405}, "sites": [["Zr", "3a", 0, 0, 0], ["Zr", "6c", 0, 0, 0.2489], ["Ta", "3b", 0, 0, 0.5], ["Ru", "6c", 0, 0, 0.1268], ["Ru", "6c", 0, 0, 0.3771]], "relaxed_in": "r²SCAN", "starting_structure": "a guess, made by putting other elements into another crystal's structure, and relaxing or resizing it with learned potentials"}, "ground_state": {"method": "r²SCAN", "program": "dft", "energy_above_hull_meV_per_atom": 20, "magnetic_order": "none"}, "notes_on_the_results": {"notes": ["By Löwdin's projections, Ru1's d orbitals hold 7.39 electrons, and dxy + dx²−y² − (dxz + dyz)/2 − dz² is −0.04, with z along the axis of Vzz; Ru2's d orbitals hold 7.43 electrons, and dxy + dx²−y² − (dxz + dyz)/2 − dz² is +0.04, with z along the axis of Vzz. These counts move charge from anions to cations, so they compare only between sites with like neighbours, and to about 0.03 electron. A positive imbalance makes Vzz more positive, but uneven p orbitals, which aren't counted, often outweigh it.", "At Zr1, Zr2 and Ta, a coarser mesh of k-points may change the gradient by up to a quarter, or by 0.04 × 10²¹ V/m² where it is small."]}, "run_times": {"this_property": ["r²SCAN single point with electric field gradients (8 atoms, 2,916 k-points): 12 s on 16 vCPUs (AMD EPYC).", "r²SCAN single point with electric field gradients (8 atoms, 1,372 k-points): 15 s on 4 vCPUs (AMD EPYC).", "r²SCAN single point (8 atoms, 864 k-points): 21 s on 4 vCPUs (AMD EPYC).", "Together these used 5.6 vCPU-minutes."]}}